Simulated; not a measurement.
{"formula": "La2Cr2Ge2N", "space_group": "C2/m", "property": "relaxed structure and formation energy", "method": {"name": "r²SCAN", "program": "dft", "known_error": "On magnetic metals in our tests, it missed measured formation enthalpies by 0.08 eV per atom and volumes by 2% on average. Its competing phases and elements may have used any of our builds. Put on one zero, their energies agreed within 0.13 meV per atom in nine of ten, but about one magnetic run in fifty ended in another state."}, "notes": ["A learned potential took the relaxation's first steps, and DFT finished it. No distortion of lower symmetry was looked for, except any that an order of spins or orbitals brings, so the crystal may be unstable against one.", "The hull is built from a list of measured and predicted phases of these elements, in the same method. Most of those were relaxed by a learned potential and then loosely by DFT, which in a few left the potential's cell as it was.", "In our tests the cohesive energies of 22 transition metals missed by 0.4 eV per atom on average, and a compound carries its elements' errors in proportion.", "The states at the Fermi level are averaged over about 0.1 eV.", "Our list of phases has no other structure of this formula, so none was compared.", "r²SCAN can give a metal moments that are too large, or that the real one lacks, and can choose the wrong order."], "values": {"formation_energy_eV_per_atom": -0.818, "energy_above_hull_meV_per_atom": 6, "cohesive_energy_eV_per_atom": 4.73, "band_gap_eV": 0.0, "states_at_fermi_level_per_eV_per_atom": 0.26, "unenhanced_sommerfeld_coefficient_mJ_per_K2_per_mol_of_atoms": 0.6, "density_g_per_cm3": 6.66, "volume_Å3_per_atom": 19.28, "magnetic_order": "antiferromagnetic", "kind_of_order_is_decided_in_this_method": true, "net_moment_μB_per_formula_unit": 0.0, "dimensions_of_bonding": 3, "is_polar": false, "nearest_neighbours_Å": {"Cr–N": 1.98, "Cr–Ge": 2.56, "La–N": 2.66}, "neighbours": {"La": "2 N at 2.66 Å (97° apart), 5 Ge (1 at 3.17, 2 at 3.21 and 2 at 3.24 Å), 6 Cr at 3.25 to 3.79 Å and 5 La (1 at 3.51, 2 at 3.96 and 2 at 4.00 Å)", "Cr": "1 N at 1.98 Å, 3 Ge (2 at 2.56 and 1 at 2.62 Å), 2 Cr at 2.87 Å and 5 La (2 at 3.25, 2 at 3.39 and 1 at 3.47 Å)", "Ge": "3 Cr (2 at 2.56 and 1 at 2.62 Å), 1 Ge at 2.69 Å and 5 La (1 at 3.17, 2 at 3.21 and 2 at 3.24 Å)", "N": "2 Cr at 1.98 Å (180° apart) and 4 La at 2.66 Å [NCr₂La₄ octahedron, angles 83 to 97°]"}, "lowest_mixture_of_other_formulas": [{"formula": "LaCr2Ge2", "space_group": "I4/mmm", "share_of_atoms": 0.714, "formation_energy_eV_per_atom": -0.541, "structure_is_by_analogy": true}, {"formula": "LaN", "space_group": "I4mm", "share_of_atoms": 0.286, "formation_energy_eV_per_atom": -1.531, "structure_is_from": "our own calculations"}], "energy_above_that_mixture_meV_per_atom": 6}, "structure": {"cell": {"a": 11.395, "b": 4.004, "c": 7.425, "beta": 127.16}, "sites": [["La", "4i", 0.4345, 0, 0.7166], ["Cr", "4i", 0.1995, 0, 0.0776], ["Ge", "4i", 0.1427, 0, 0.6795], ["N", "2a", 0, 0, 0]], "relaxed_in": "r²SCAN", "before_relaxation": {"source": "a guess, made by putting other elements into a known structure and scaling its cell", "space_group": "C2/m", "cell": {"a": 11.301, "b": 4.148, "c": 7.257, "beta": 129.02}, "sites": [["La", "4i", 0.445, 0, 0.7118], ["Cr", "4i", 0.1871, 0, 0.0816], ["Ge", "4i", 0.1773, 0, 0.7369], ["N", "2a", 0, 0, 0]]}}, "notes_on_the_results": {"notes": ["The formation energy is relative to double hcp La, antiferromagnetic bcc Cr, diamond Ge and N₂ molecules.", "The LaN in the mixture lies 12 meV per atom below a measured form, which is in space group Fm-3m (COD 1537959).", "Its electrons could fill whole bands, but these overlap the next by at least 1.31 eV."]}, "run_times": {"relaxation_and_ground_state": ["The learned potential PET-OMat, first guess at the structure, which DFT may not use (7 atoms): 8 s on 4 vCPUs (AMD EPYC).", "r²SCAN single point, 2 runs (7 atoms): 13 s (72 k-points, spin-polarised) and 16 s (360 k-points, light settings) on 4 vCPUs (AMD EPYC).", "r²SCAN single point, 21 runs (spin-polarised): from 7 s (14 atoms, 180 k-points, light settings) to 30 s (7 atoms, 672 k-points) on 16 vCPUs (AMD EPYC), summing to 4.8 min.", "r²SCAN relaxation, 4 runs (spin-polarised): from 15 s (14 atoms, 140 k-points, 6 steps) to 33 s (7 atoms, 288 k-points, 7 steps) on 16 vCPUs (AMD EPYC), summing to 1.8 min.", "r²SCAN single point with band energies (7 atoms, 672 k-points, bands at 477 k-points, spin-polarised): 40 s on 16 vCPUs (AMD EPYC).", "Together these used 2.0 vCPU-hours."]}}